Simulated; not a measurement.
{"formula": "PbCrTeO6", "space_group": "C2", "property": "relaxed structure and formation energy", "method": {"name": "r²SCAN", "program": "dft", "known_error": "On oxides and halides in our tests, it missed measured formation enthalpies by 0.07 eV per atom and volumes by 1% on average. Its competing phases and elements may have used any of our builds. Put on one zero, their energies agreed within 0.13 meV per atom in nine of ten, but about one magnetic run in fifty ended in another state."}, "notes": ["A learned potential took the relaxation's first steps, and DFT finished it. No distortion of lower symmetry was looked for, except any that an order of spins or orbitals brings, so the crystal may be unstable against one.", "The values with spin–orbit coupling rest on a further run, with no atom moved and the spins started along c. All the others leave it out. In our tests on four compounds of Pb, formation energies lay 0.12 eV per atom below measured enthalpies on average without the coupling, and 0.03 below with it.", "The hull is built from a list of measured and predicted phases of these elements, in the same method. Most of those were relaxed by a learned potential and then loosely by DFT, which in a few left the potential's cell as it was.", "In our tests the cohesive energies of 22 transition metals missed by 0.4 eV per atom on average, and a compound carries its elements' errors in proportion.", "Without spin–orbit coupling, which lowers free atoms of Tl, Pb, Bi and Po, the cohesive energy is too high.", "A label such as O1 counts that element's sites, in the structure's order.", "Our list of phases has no other structure of this formula, so none was compared.", "Its gap is called direct or indirect in the zone of the magnetic cell, which is twice as large as the crystal's primitive cell and folds its bands.", "r²SCAN can choose the wrong magnetic order, or give one to a crystal that really has none."], "caution": "Some of these results are doubtful; see the notes after them.", "values": {"formation_energy_eV_per_atom": -1.533, "energy_above_hull_meV_per_atom": 18, "cohesive_energy_eV_per_atom": 4.38, "band_gap_eV": 0.71, "gap_is_direct": false, "least_direct_gap_eV": 0.85, "density_g_per_cm3": 6.51, "volume_Å3_per_atom": 13.68, "magnetic_order": "antiferromagnetic", "kind_of_order_is_decided_in_this_method": true, "net_moment_μB_per_formula_unit": 0.0, "formation_energy_with_spin_orbit_eV_per_atom": -1.485, "band_gap_with_spin_orbit_eV": 0.68, "dimensions_of_bonding": 3, "is_polar": true, "nearest_neighbours_Å": {"Cr–O": 1.84, "Te–O": 1.92, "Pb–O": 2.5}, "neighbours": {"Pb": "6 O (2 at 2.50, 2 at 2.54 and 2 at 2.63 Å) [PbO₆ octahedron, angles 84 to 99°]", "Cr": "6 O (2 at 1.84 and 4 at 1.96 Å) [CrO₆ octahedron, angles 77 to 105°]", "Te": "6 O (4 at 1.92 and 2 at 1.97 Å) [TeO₆ octahedron, angles 79 to 99°]", "O1": "1 Te at 1.92 Å, 1 Cr at 1.96 Å (Te–O–Cr 102°) and 1 Pb at 2.54 Å", "O2": "1 Te at 1.92 Å, 1 Cr at 1.96 Å (Te–O–Cr 99°) and 1 Pb at 2.50 Å", "O3": "1 Cr at 1.84 Å, 1 Te at 1.97 Å (Cr–O–Te 101°) and 1 Pb at 2.63 Å"}, "shortest_distances_of_other_pairs_Å": {"Pb–Cr": 3.98}, "lowest_mixture_of_other_formulas": [{"formula": "PbTeO4", "space_group": "C2/c", "share_of_atoms": 0.444, "formation_energy_eV_per_atom": -1.194, "structure_is_from": "OQMD"}, {"formula": "Cr2TeO6", "space_group": "P4_2/mnm", "share_of_atoms": 0.333, "formation_energy_eV_per_atom": -1.886}, {"formula": "PbCrO4", "space_group": "P2_1/c", "share_of_atoms": 0.222, "formation_energy_eV_per_atom": -1.765, "structure_is_from": "the Materials Project"}], "energy_above_that_mixture_meV_per_atom": 18}, "structure": {"cell": {"a": 5.195, "b": 8.806, "c": 5.386, "beta": 91.21}, "sites": [["Pb", "2a", 0, 0, 0], ["Cr", "2b", 0, 0.6675, 0.5], ["Te", "2b", 0, 0.3258, 0.5], ["O", "4c", 0.1176, 0.4936, 0.6988], ["O", "4c", 0.1919, 0.1837, 0.7019], ["O", "4c", 0.1927, 0.7955, 0.7009]], "relaxed_in": "r²SCAN", "before_relaxation": {"source": "a calculated one from the Alexandria database", "space_group": "C2", "cell": {"a": 5.271, "b": 8.949, "c": 5.442, "beta": 91.1}, "sites": [["Pb", "2a", 0, 0, 0], ["Cr", "2b", 0, 0.667, 0.5], ["Te", "2b", 0, 0.3263, 0.5], ["O", "4c", 0.1179, 0.4936, 0.7], ["O", "4c", 0.1902, 0.184, 0.7025], ["O", "4c", 0.1934, 0.7971, 0.7022]]}}, "notes_on_the_results": {"notes": ["Through its 6 O, Pb shares corners with 6 Cr and 6 Te. Through its 6 O, Cr shares edges with 3 Te, and corners with 6 Pb. Through its 6 O, Te shares edges with 3 Cr, and corners with 6 Pb.", "The formation energy is relative to fcc Pb, antiferromagnetic bcc Cr, trigonal Te and O₂ molecules.", "Spin–orbit coupling changes the gap by at most a third, and on average narrows the direct gaps by under a third of the least one, so the bands are taken not to be inverted by it.", "Without a U, the gap in r²SCAN of a compound with moments on an open d shell can be several times too narrow."]}, "run_times": {"relaxation_and_ground_state": ["The learned potential PET-OMat, first guess at the structure, which DFT may not use (9 atoms): 7 s on 4 vCPUs (AMD EPYC).", "r²SCAN single point, 6 runs (9 atoms): from 21 s (144 k-points, light settings) to 41 s (192 k-points, spin-polarised, light settings) on 4 vCPUs (Intel Xeon), summing to 3.0 min.", "r²SCAN single point, 6 runs (spin-polarised): from 9 s (18 atoms, 96 k-points, light settings) to 26 s (18 atoms, 72 k-points, light settings) on 16 vCPUs, summing to 1.7 min.", "r²SCAN relaxation, 4 runs (spin-polarised): from 16 s (9 atoms, 384 k-points, 2 steps) to 2.5 min (18 atoms, 192 k-points, 7 steps) on 16 vCPUs, summing to 3.3 min.", "r²SCAN single point with band energies, 3 runs (18 atoms, spin-polarised): from 18 s (60 k-points, bands at 15 k-points) to 3.0 min (192 k-points, bands at 273 k-points) on 16 vCPUs (Intel Xeon), summing to 4.1 min.", "r²SCAN+SOC single point with band energies, 2 runs (18 atoms, 60 k-points): 24 s (bands at 15 k-points) and 29 s (with a search for the band edges over many further k-points) on 16 vCPUs (AMD EPYC).", "Together these used 2.9 vCPU-hours."]}}